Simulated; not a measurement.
{"formula": "RbCuZrSe3", "space_group": "Cmcm", "property": "relaxed structure and ground state", "method": {"name": "r²SCAN+rVV10", "program": "dft", "in_general": "The crystal is relaxed with density functional theory in a plane-wave PAW code, using r²SCAN+rVV10, with spin. That is r²SCAN, a meta-GGA functional, with the nonlocal rVV10 term for dispersion forces. DFT starts from a learned potential's guess (PET-MAD or PET-OMat) where that lies near the starting structure, and from the starting structure too where the guess goes far. A few collinear magnetic orders are tried wherever a moment survives, and the relaxation keeps the starting symmetry unless such an order lowers it. All this is at 0 K, for perfectly ordered crystals, without zero-point energy, spin–orbit coupling or a Hubbard U."}, "structure": {"cell": {"a": 3.891, "b": 15.067, "c": 10.187}, "sites": [["Rb", "4c", 0, 0.2543, 0.25], ["Cu", "4c", 0, 0.5346, 0.25], ["Zr", "4a", 0, 0, 0], ["Se", "4c", 0, 0.9374, 0.25], ["Se", "8f", 0, 0.3791, 0.5518]], "relaxed_in": "r²SCAN+rVV10", "starting_structure": "a calculated one from the Alexandria database", "before_relaxation": {"space_group": "Cmcm", "cell": {"a": 3.933, "b": 15.591, "c": 10.269}, "sites": [["Rb", "4c", 0, 0.2526, 0.25], ["Cu", "4c", 0, 0.5312, 0.25], ["Zr", "4a", 0, 0, 0], ["Se", "4c", 0, 0.9361, 0.25], ["Se", "8f", 0, 0.3829, 0.5531]]}}, "values": {"volume_Å3_per_atom": 24.88, "density_g_per_cm3": 5.31, "formation_energy_eV_per_atom": -1.33, "cohesive_energy_eV_per_atom": 4.5, "band_gap_eV": 0.48, "least_direct_gap_eV": 0.48, "magnetic_order": "none"}, "notes_on_the_results": {"notes": ["Relaxed RbCuZrSe₃: space group Cmcm, 12 atoms in the primitive cell, 24.88 Å³ per atom, 5.31 g/cm³", "Neighbours: Rb has 8 Se (2 at 3.38, 4 at 3.45 and 2 at 3.60 Å). Cu has 4 Se (2 at 2.40 and 2 at 2.44 Å) and 4 Zr at 3.25 Å [CuSe₄ tetrahedron, angles 106 to 114°]. Zr has 6 Se at 2.72 Å and 4 Cu at 3.25 Å [ZrSe₆ octahedron]. Se1 has 2 Cu at 2.44 Å (106° apart), 2 Zr at 2.72 Å and 2 Rb at 3.38 Å. Se2 has 1 Cu at 2.40 Å, 2 Zr at 2.72 Å and 3 Rb (2 at 3.45 and 1 at 3.60 Å). The shortest Rb–Cu distance is 3.84 Å, Rb–Rb 3.89 Å, Cu–Cu 3.89 Å and Zr–Zr 3.89 Å.", "Formation energy: −1.330 eV per atom, from bcc Rb (space group Im-3m), fcc Cu (space group Fm-3m), ω-Zr (space group P6/mmm, lower in r²SCAN+rVV10 than its usual form) and trigonal Se (space group P3_121).", "Magnetism: no moments survive from a start with parallel spins.", "Band gap (r²SCAN+rVV10): 0.48 eV, direct, at Γ."]}, "run_times": {"this_calculation": ["The learned potential PET-MAD, first guess at the structure, which DFT may not use (12 atoms): 10 s on 4 vCPUs (Intel Xeon).", "r²SCAN+rVV10 single point, 3 runs (12 atoms): from 23 s (144 k-points) to 26 s (160 k-points) on 4 vCPUs (Intel Xeon), summing to 75 s.", "r²SCAN+rVV10 relaxation (12 atoms, 81 k-points, 5 steps): 7 s on 16 vCPUs (AMD EPYC).", "r²SCAN+rVV10 single point with band energies (12 atoms, 80 k-points, bands at 99 k-points): 23 s on 16 vCPUs (Intel Xeon).", "r²SCAN+rVV10 single point with band energies (12 atoms, 80 k-points, bands at 8 k-points): 19 s on 4 vCPUs (Intel Xeon).", "Together these used 15 vCPU-minutes."]}}